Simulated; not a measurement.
{"fragment": "SiCl4", "formula": "SiCl4", "covered_by": "Me-amd*, 3 in the cell, or 1.9 a nm²", "abbreviations": {"Me-amd": "N,N'-dimethylacetamidinate, C4H9N2"}, "face": "NiSi(111)", "about": "Part of a network of reactions for the thermal atomic layer deposition of NiSi on itself. The slab was cut from the crystal at rev-vdW-DF2's lattice (a = 5.156, b = 3.364, c = 5.600 Å), and is 8.2 Å thick, with its lowest 57% of atoms held and Ni and Si outermost. In rev-vdW-DF2 it had the lowest surface energy, by only 1 to 3%, of 39 endings of 9 low-index faces that aren't polar, each in its smallest cell, at chemical potentials midway between those of the film's equilibria with its two neighbouring solids. In rev-vdW-DF2's tests of this slab with Cl, CO and an adatom, a finer k-mesh than the energies' moved an energy of adsorption by up to 0.01 eV (0.8%), a wider cell (where the site was the same) by 0.009 eV (0.7%), and more held layers by 0.03 eV (2.3%), where the percentages are of those energies' mean size.", "method": "Plane-wave PAW DFT in our DFT code. rev-vdW-DF2 made the structures and vibrations, from starts that learned potentials proposed, and r²SCAN+rVV10, optB88-vdW and RPBE are single points on those structures. optB88-vdW is close kin to rev-vdW-DF2, so their agreement shows little. RPBE has no dispersion, so it binds large fragments too weakly, to the slab and to each other. A star marks what is adsorbed. Energies are electronic, with no zero-point energy unless they say so. PET-MAD ran with D3 dispersion. The slab is Ni56Si64, with its lowest 68 atoms held, in a cell of 1.54 nm² by 30 Å, with a dipole correction. Its k-mesh is 2×2 shifted for structures and 3×3 shifted for energies, which are extrapolated from a Gaussian smearing of 0.2 eV. Each energy had a search for lower electronic states. rev-vdW-DF2's also tested for a magnet, and the other methods have spin only where it found one. In a bond or a structure the slab's atoms are marked (s) and the layer's (l), and z is from the slab's highest atom under the layer alone. Atoms count as bonded within 1.22 times the sum of their covalent radii plus 0.1 Å, and hollows of different stacking aren't told apart. Wavenumbers are with the slab held still, so by the reduced mass the stretch of a bond to one of its atoms is too low, by up to about half where that atom is much the lighter. The layer is held still too, so the stretch of a heavy atom's bond to one of its light atoms can be several times too low. The layer's copies are spectators, and whatever the equation names is added to them. Every structure has that same count, which stay whole on the slab but are arranged anew, and its energy is taken against the layer alone, as its own search arranged it, which needn't be the lowest way. What is added can squeeze the spectators into the rest of a small cell, which can cost more than on a wide face at this coverage. Only a metal atom that is added, bare or in a complex, may bond to spectators, and not if one of its ligands is their like. Any other bond to one counts as another species, and so as another step. Whether such a layer would form, or last at a process's temperature, isn't tested here.", "the_layer_alone_in_rev-vdW-DF2": {"copies_by_their_bonds": {"C to 1 Si; N to 1 Si (×2)": 2, "N to 1 Si (×2)": 1}}, "known_errors": ["Against 9 binding energies of H, O and small molecules on Ru, Rh and Ir, derived from measurements, the mean absolute error was 0.33 eV (29% of the mean size) in rev-vdW-DF2, 0.49 (43%) in r²SCAN+rVV10, 0.33 (29%) in optB88-vdW and 0.29 (25%) in RPBE. In rev-vdW-DF2, all of them were too strong. RPBE's error is mostly that of NH₃ and two alkanes, which it binds too weakly or not at all. In rev-vdW-DF2, 7 differences between them of over 0.2 eV (0.61 on average) were 25% off, and 100% had the right sign. So rev-vdW-DF2 missed our pass mark (0.2 eV and 25%, with differences under 50% off and 85% right in sign). Trends between faces are barely tested. No measured case had a halogen, a precursor or a large ligand, or was on Mo or a compound.", "That check is of clean faces. Among spectators only two values were checked, water's binding among O on Ru and CO's barrier to burning among O on Rh (with 0.44 of a layer, against the measured 0.5), and the mean absolute error was 0.18 eV (20% of the mean size) in rev-vdW-DF2, 0.33 (37%) in r²SCAN+rVV10, 0.18 (21%) in optB88-vdW and 0.27 (30%) in RPBE. These are too few for a pass.", "A lower arrangement may exist. A fragment that is no step's reactant has seldom had such a start.", "Of 161 random states and tops on covered faces, a search twice as long from another seed found one lower by over 0.1 eV for 29 (18%), by 1.12 eV at most, and only a higher one for 25. It found one for 1 of the 2 that had none.", "In 14 random cases with no spin in the narrower cells, VASP's r²SCAN+rVV10 gave the saddles' heights over their two ends within 0.008 eV of this program's on average (1.0% of their mean size), and 0.04 eV at worst."], "search": "The learned potential PET-MAD relaxed 112 starts, and then 64 changes to the lowest. The starts brought the free molecule down onto the layer or into a hole in it, or took its poses from the clean face, so a lower form may lie behind a barrier. Another learned potential relaxed the lowest again. DFT relaxed 5 of the proposed structures.", "reaction": "SiCl4(g) → SiCl4*", "its_energy_eV": {"covered": {"rev-vdW-DF2": -0.53, "r²SCAN+rVV10": -0.56, "optB88-vdW": -0.72, "RPBE": 0.49, "range": "1.21 eV, 210% of their mean size (0.19 eV without RPBE)", "signs": "differ, but only by RPBE's"}, "clean": {"rev-vdW-DF2": -0.41, "r²SCAN+rVV10": -0.44, "optB88-vdW": -0.52, "RPBE": 0.24}}, "rise_from_the_clean_face_eV": {"rev-vdW-DF2": -0.12, "r²SCAN+rVV10": -0.13, "optB88-vdW": -0.2, "RPBE": 0.25, "range": "0.45 eV, 257% of their mean size (0.08 eV without RPBE)", "signs": "differ, but only by RPBE's"}, "in_rev-vdW-DF2": {"bonded": "it lies clear of the slab", "bonded_on_the_clean_face": "no bond to the slab", "bonds_to_the_slab_Å": "none, and the nearest contact is 3.63 Å", "own_bonds_Å": {"Cl1–Si2": 2.03, "Si2–Cl3": 2.04, "Si2–Cl4": 2.03, "Si2–Cl5": 2.04}, "bader_charge_e": -0.05, "bader_charges_e": {"Cl1": -0.72, "Si2": 2.86, "Cl3": -0.73, "Cl4": -0.73, "Cl5": -0.73}, "work_function_eV": {"the_layer_alone": 3.22, "with_it": 3.38}, "wavenumbers_cm-1": "15 23 31 38 40 64 141 142 204 207 209 392 577 583 590", "to_the_nearest_spectators_Å": ["Cl4–H(l) 2.65", "Cl1–H(l) 2.81", "Cl4–H(l) 2.99"], "structure_Å": "Cl1 0.00 0.00 3.01; Si2 -0.12 1.66 4.17; Cl3 -2.05 2.33 4.26; Cl4 1.05 3.13 3.39; Cl5 0.52 1.22 6.06; H(l) 2.45 5.36 3.14; H(l) -2.77 -0.03 2.54; H(l) 2.86 0.85 2.67"}, "notes": ["Some of the clean face's values are from a cell of another width."], "run_times": ["a search for a fragment's layers with the learned potential PET-MAD (240 atoms): 5,788 s on 16 vCPUs (AMD EPYC).", "anneals by molecular dynamics, and relaxations with a learned potential, and not DFT (165 atoms): 123 s on one shared H100.", "relaxations with a learned potential, and not DFT, 2 runs (165 to 170 atoms): 2 s each on one shared H100.", "rev-vdW-DF2 relaxation of a slab in our DFT code, 9 runs (165 to 170 atoms): 231 to 1,021 s each on 16 vCPUs (AMD EPYC, Intel Xeon).", "rev-vdW-DF2 single point on a slab in our DFT code, with a search for lower electronic states, 4 runs (165 to 170 atoms): 77 to 1,637 s each on 16 vCPUs (AMD EPYC, Intel Xeon).", "a search for a fragment's poses with the learned potential PET-MAD (125 atoms): 670 s on 16 vCPUs (AMD EPYC).", "a search for a fragment's poses among spectators with the learned potential PET-MAD (170 atoms): 1,186 s on 16 vCPUs (Intel Xeon).", "r²SCAN+rVV10 single point on a slab in our DFT code, with a search for lower electronic states, 2 runs (165 to 170 atoms): 349 to 715 s each on 16 vCPUs (AMD EPYC, Intel Xeon).", "optB88-vdW single point on a slab in our DFT code, with a search for lower electronic states, 2 runs (165 to 170 atoms): 182 to 245 s each on 16 vCPUs (Intel Xeon).", "RPBE single point on a slab in our DFT code, with a search for lower electronic states, 2 runs (165 to 170 atoms): 87 to 93 s each on 16 vCPUs (AMD EPYC).", "rev-vdW-DF2 force constants of an adsorbate by finite differences in our DFT code (170 atoms): 3,109 s on 16 vCPUs (Intel Xeon)."]}